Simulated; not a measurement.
{"material": "Tb on GaSb(110)", "family": "semiconductors under one contact", "design": {"semiconductor": "GaSb", "face": "(110)", "contact": "Tb"}, "name": "Tb on GaSb(110)", "semiconductor": "GaSb", "semiconductor_face": "(110)", "contact": "Tb", "contact_structure": "hcp", "contact_space_group": "P6_3/mmc", "spin": "none, so any magnetic order is left out", "terminating_element": null, "segregated_element": null, "method": "Periodic cells of alternating semiconductor and contact, each with two interfaces and its own orientation of the contact, which takes the strain. The learned potential PET-MAD chose each cell's endings and arrangement. Our DFT code then relaxed all but the semiconductor's middle in r²SCAN (PAW, 480 eV). A barrier joins r²SCAN's Fermi level to the bulk's HSE06 band edges through the electrostatic potential in that middle, with spin–orbit coupling in the valence edge. It and the interface energy are means of the cell's two interfaces. The interface energy is against the bulk semiconductor and the strained contact, whose strain energy is the learned potential's, at the chemical potentials given, which are in the middle of any range that is left free, and against the pure element for any added atoms. That with no reservoir has each cell at the potentials that favour it least, of those that the two crystals allow. A relaxation has settled once its forces are under 0.12 eV/Å and the next step promises under 0.03 eV, or once they are under 0.35 eV/Å and two steps have gained under 0.03 eV.", "check_against_measurements": {"summary": "The calculated electron barriers were compared with 84 published values, for cleanly laid metals and a few silicides on 16 semiconductors, and their difference between two semiconductors under one contact was 0.42 eV off (root mean square), or 0.38 eV without two partly finished cases. Diamond, SiC, GaN and ZnO were then set aside, as their barriers had been 0.6 to 1.2 eV off in separate checks of changing the contact, and on the other eleven it was 0.30 eV off, against 0.58 eV for predicting none, with barriers that were 0.16 eV too low on average, and nearly 0.4 eV on ZnS, ZnTe and CdTe. The difference between two contacts on one III–V crystal was worse than predicting none, and so was that between two nitrides or other such compounds on Si or Ge. On Ge, counting a later comparison, six of the seven contacts that were calculated under 0.35 eV measure 0.49 to 0.60. The ordered alloys, InAs, GaSb, AlSb, AlP, BP, BAs, BeTe, CdSe, the polar faces of CdS, compound contacts on any of these but Si and Ge, hole barriers, interface energies and the effect of changing the face are unchecked.", "properties": {"electron barrier": {"bar": "missed, with an error in a change of 0.42 eV, against a bar of 0.40 and 1.50 for predicting no change, once two partly finished cases are counted", "least_change_taken_as_resolved": "0.45 eV"}}, "failed": {"a barrier's change between two contacts on one III–V crystal": "an error in a change of 0.22 eV, against a bar of 0.40 and 0.17 for predicting no change", "a barrier's change between two nitrides or other such compounds on Si or Ge": "an error in a change of 0.36 eV, against a bar of 0.40 and 0.26 for predicting no change"}}, "known_limit": "Where our DFT code holds a lanthanide's 4f shell in the core, it uses pslibrary's PAW files with an added f projector. That projector was set by agreement with VASP, so a repeat in VASP isn't wholly independent.", "notes": ["the 4f electrons of Tb are held in the core, as for a trivalent atom", "every interface is clean and at 0 K; the search lets the outer 3 to 4 Å of each crystal mix, which for a reactive metal can take up most or all of the contact, as that may be only 11 Å thick", "the search is short and can miss the lowest arrangement, and the barriers have no image lowering or band bending", "the k-mesh is shifted to leave out the zone's centre, so states at a band's very edge aren't sampled; a negative barrier means that the Fermi level lies in the band, and its size is rough", "VASP supplied the band edges' small steps from the k-mesh to the true extrema, and the spin–orbit shift", "the learned potential was given Y in place of Tb"], "caution": "Some of these results are doubtful; see the notes after them.", "electron_barrier_eV": 0.31, "hole_barrier_eV": 0.23, "hse06_band_gap_eV": 0.54, "interface_energy_J_per_m2": -2.58, "interface_energy_with_no_reservoir_J_per_m2": -2.56, "values_are": "means over the cells", "cells_without_a_result": 0, "barrier_standard_error_eV": 0.1, "barrier_standard_error_is": "from these cells' scatter", "chemical_potentials_against_the_elements_eV": {"Ga": -0.23, "Sb": -0.23, "Tb": 0.0}, "cells": [{"contact_face": "(0001)", "contact_strains_percent": [-3.1, -5.0], "area_angstrom2": 106.4, "formula": "Ga53Sb55Tb50", "electron_barrier_eV": 0.37, "hole_barrier_eV": 0.17, "interface_energy_J_per_m2": -2.65, "rough_electron_barriers_at_the_semiconductors_upper_and_lower_faces_from_the_field_in_its_middle_eV": [0.46, 0.28], "depth_of_the_deepest_atom_whose_bonding_differs_from_the_bulks_angstrom": 4.3, "k_mesh": [4, 2, 1], "largest_force_eV_per_angstrom": 0.071, "relaxation_settled": true, "thickest_mixed_layer_angstrom": 7.1, "contact_atoms": 50, "contact_atoms_over_3.6_angstrom_from_the_semiconductors": 10, "structure_from_the_learned_potential": {"lattice_angstrom": [[0.0, 6.132, 0.0], [-17.344, 0.0, 0.0], [-6.763, -3.199, 42.634]], "species": ["Tb", "Tb", "Tb", "Tb", "Tb", "Tb", "Tb", "Tb", "Tb", "Tb", "Sb", "Ga", "Ga", "Ga", "Ga", "Sb", "Tb", "Sb", "Tb", "Tb", "Tb", "Tb", "Tb", "Ga", "Tb", "Ga", "Sb", "Sb", "Sb", "Sb", "Tb", "Ga", "Sb", "Tb", "Sb", "Tb", "Ga", "Ga", "Ga", "Ga", "Sb", "Sb", "Sb", "Ga", "Ga", "Sb", "Sb", "Sb", "Sb", "Sb", "Ga", "Ga", "Ga", "Ga", "Sb", "Sb", "Sb", "Sb", "Ga", "Ga", "Ga", "Ga", "Sb", "Sb", "Sb", "Sb", "Ga", "Ga", "Ga", "Ga", "Sb", "Sb", "Sb", "Sb", "Ga", "Ga", "Ga", "Ga", "Sb", "Sb", "Sb", "Sb", "Ga", "Ga", "Ga", "Ga", "Sb", "Sb", "Sb", "Sb", "Ga", "Ga", "Ga", "Ga", "Ga", "Ga", "Ga", "Sb", "Sb", "Ga", "Sb", "Sb", "Sb", "Sb", "Sb", "Ga", "Ga", "Sb", "Ga", "Tb", "Ga", "Ga", "Ga", "Ga", "Sb", "Tb", "Sb", "Ga", "Tb", "Ga", "Sb", "Sb", "Sb", "Sb", "Tb", "Tb", "Tb", "Ga", "Tb", "Tb", "Tb", "Tb", "Sb", "Sb", "Sb", "Sb", "Ga", "Ga", "Tb", "Tb", "Tb", "Tb", "Tb", "Tb", "Tb", "Tb", "Tb", "Tb", "Tb", "Tb", "Tb", "Tb", "Tb", "Tb", "Tb", "Tb", "Tb", "Tb"], "cartesian_positions_angstrom": [[-3.603, 3.009, -17.631], [-10.127, 3.483, -17.756], [0.431, 3.122, -16.836], [-12.229, 0.448, -17.403], [-5.149, 0.096, -17.481], [-13.526, 3.588, -17.131], [-15.834, 0.04, -16.84], [-6.777, 3.262, -16.545], [-8.773, 0.292, -16.223], [-1.962, 0.011, -16.275], [-2.032, 3.067, -15.08], [-4.403, 4.714, -15.026], [-11.468, 4.997, -15.028], [-9.072, 3.877, -14.832], [-17.278, 4.942, -14.446], [-14.505, 1.859, -14.782], [-11.462, 2.012, -14.384], [-7.535, 1.667, -13.778], [-4.415, 1.558, -13.892], [-14.253, 4.912, -13.661], [-17.341, 1.594, -13.364], [-6.62, 4.69, -13.029], [-2.509, 4.604, -12.428], [-16.773, 4.268, -12.032], [-10.501, 4.94, -12.147], [-2.277, 1.366, -11.536], [-10.508, 1.818, -11.567], [-15.536, 0.456, -11.266], [-4.75, 3.072, -11.01], [-4.781, 0.102, -10.986], [-7.505, 1.672, -10.569], [-0.804, 5.531, -10.124], [-12.928, 4.712, -10.073], [-13.124, 1.68, -10.017], [-8.223, 4.686, -9.952], [-0.07, 2.504, -9.702], [-10.571, 3.492, -9.392], [-3.022, 4.169, -9.129], [-0.07, 6.073, -7.724], [-4.238, 5.977, -7.719], [-6.346, 1.573, -7.66], [-2.264, 1.711, -7.654], [-15.213, 1.618, -7.623], [-13.05, 6.058, -7.608], [-8.432, 6.125, -7.587], [-10.738, 1.521, -7.576], [-13.008, 4.599, -5.42], [-8.672, 4.599, -5.42], [-4.336, 4.599, -5.42], [0.0, 4.599, -5.42], [-10.84, 3.066, -5.42], [-6.504, 3.066, -5.42], [-2.168, 3.066, -5.42], [-15.176, 3.066, -5.42], [-10.84, 1.533, -3.252], [-6.504, 1.533, -3.252], [-2.168, 1.533, -3.252], [-15.176, 1.533, -3.252], [-8.672, 0.0, -3.252], [-4.336, 0.0, -3.252], [0.0, 0.0, -3.252], [-13.008, 0.0, -3.252], [-8.672, 4.599, -1.084], [-4.336, 4.599, -1.084], [0.0, 4.599, -1.084], [-13.008, 4.599, -1.084], [-6.504, 3.066, -1.084], [-2.168, 3.066, -1.084], [-15.176, 3.066, -1.084], [-10.84, 3.066, -1.084], [-6.504, 1.533, 1.084], [-2.168, 1.533, 1.084], [-15.176, 1.533, 1.084], [-10.84, 1.533, 1.084], [-4.336, 0.0, 1.084], [0.0, 0.0, 1.084], [-13.008, 0.0, 1.084], [-8.672, 0.0, 1.084], [-4.336, 4.599, 3.252], [0.0, 4.599, 3.252], [-13.008, 4.599, 3.252], [-8.672, 4.599, 3.252], [-2.168, 3.066, 3.252], [-15.176, 3.066, 3.252], [-10.84, 3.066, 3.252], [-6.504, 3.066, 3.252], [-2.168, 1.533, 5.42], [-15.176, 1.533, 5.42], [-10.84, 1.533, 5.42], [-6.504, 1.533, 5.42], [0.0, 0.0, 5.42], [-13.008, 0.0, 5.42], [-8.672, 0.0, 5.42], [-4.336, 0.0, 5.42], [-2.202, 3.179, 7.425], [-6.381, 3.141, 7.533], [-10.818, 3.133, 7.513], [-8.616, 4.585, 7.541], [-13.017, 4.608, 7.609], [-15.24, 3.076, 7.629], [-0.038, 4.673, 7.687], [-4.311, 4.753, 7.767], [-1.843, 1.532, 9.556], [-6.407, 1.571, 9.673], [-10.716, 1.546, 9.61], [-8.54, 6.112, 9.68], [-12.91, 0.097, 9.733], [-15.14, 1.478, 9.785], [-1.158, 5.041, 10.211], [-4.152, 6.069, 10.76], [-3.067, 3.376, 11.005], [-10.606, 3.233, 11.602], [-14.671, 3.269, 11.697], [-5.526, 3.282, 11.934], [-8.294, 4.584, 11.912], [0.079, 1.703, 11.996], [-12.626, 4.92, 12.016], [-16.669, 4.886, 11.869], [-7.716, 1.444, 12.542], [-0.798, -0.459, 13.873], [-2.138, 3.306, 13.576], [-5.2, 5.775, 13.759], [-10.512, 1.776, 13.856], [-14.852, 1.888, 14.134], [-10.42, 4.869, 14.417], [-14.833, 4.963, 14.331], [-5.122, 2.485, 14.923], [-8.237, 2.812, 15.295], [-0.202, 1.96, 15.621], [-7.074, 5.459, 16.165], [-2.994, 5.249, 15.951], [-12.533, 1.903, 16.121], [-12.716, 4.898, 16.774], [-17.165, 5.066, 16.429], [-9.72, 0.577, 17.072], [-2.847, 2.089, 17.145], [-7.042, 2.174, 17.55], [-5.075, 3.992, 17.728], [-9.847, 3.618, 18.144], [-15.054, 0.366, 18.184], [-4.863, 0.616, 18.985], [-1.12, 0.365, 19.058], [-11.726, 0.604, 19.447], [-16.968, 3.377, 18.969], [-13.529, 3.471, 19.606], [-8.25, 0.431, 19.826], [-3.081, 3.673, 19.882], [-6.68, 3.559, 20.183], [-5.763, 1.298, 22.514], [-4.131, 4.433, 22.923], [-9.31, 1.684, 22.686], [-7.669, 4.501, 23.223], [-12.803, 1.089, 22.634], [-10.908, 4.355, 21.719], [-15.979, 1.183, 21.468], [-14.514, 4.209, 23.034], [-2.212, 1.285, 22.24], [-0.5, 4.364, 22.111]]}, "structure_relaxed_in_r2scan": {"lattice_angstrom": [[0.0, 6.132, 0.0], [-17.344, 0.0, 0.0], [-6.948, -3.101, 42.518]], "species": ["Tb", "Tb", "Tb", "Tb", "Tb", "Tb", "Tb", "Tb", "Tb", "Tb", "Sb", "Ga", "Ga", "Ga", "Ga", "Sb", "Tb", "Sb", "Tb", "Tb", "Tb", "Tb", "Tb", "Ga", "Tb", "Ga", "Sb", "Sb", "Sb", "Sb", "Tb", "Ga", "Sb", "Tb", "Sb", "Tb", "Ga", "Ga", "Ga", "Ga", "Sb", "Sb", "Sb", "Ga", "Ga", "Sb", "Sb", "Sb", "Sb", "Sb", "Ga", "Ga", "Ga", "Ga", "Sb", "Sb", "Sb", "Sb", "Ga", "Ga", "Ga", "Ga", "Sb", "Sb", "Sb", "Sb", "Ga", "Ga", "Ga", "Ga", "Sb", "Sb", "Sb", "Sb", "Ga", "Ga", "Ga", "Ga", "Sb", "Sb", "Sb", "Sb", "Ga", "Ga", "Ga", "Ga", "Sb", "Sb", "Sb", "Sb", "Ga", "Ga", "Ga", "Ga", "Ga", "Ga", "Ga", "Sb", "Sb", "Ga", "Sb", "Sb", "Sb", "Sb", "Sb", "Ga", "Ga", "Sb", "Ga", "Tb", "Ga", "Ga", "Ga", "Ga", "Sb", "Tb", "Sb", "Ga", "Tb", "Ga", "Sb", "Sb", "Sb", "Sb", "Tb", "Tb", "Tb", "Ga", "Tb", "Tb", "Tb", "Tb", "Sb", "Sb", "Sb", "Sb", "Ga", "Ga", "Tb", "Tb", "Tb", "Tb", "Tb", "Tb", "Tb", "Tb", "Tb", "Tb", "Tb", "Tb", "Tb", "Tb", "Tb", "Tb", "Tb", "Tb", "Tb", "Tb"], "cartesian_positions_angstrom": [[-3.533, 3.127, -17.701], [-10.13, 3.439, -17.673], [0.44, 3.046, -16.828], [-12.339, 0.423, -17.316], [-5.124, 0.143, -17.522], [-13.565, 3.539, -17.21], [-15.882, 0.015, -16.855], [-6.701, 3.278, -16.503], [-8.676, 0.245, -16.221], [-1.962, 0.11, -16.273], [-2.02, 3.153, -15.077], [-4.38, 4.761, -15.036], [-11.459, 4.96, -14.961], [-9.008, 3.897, -14.768], [-17.279, 4.935, -14.457], [-14.419, 1.798, -14.813], [-11.404, 1.996, -14.451], [-7.484, 1.712, -13.786], [-4.364, 1.578, -13.854], [-14.244, 4.893, -13.658], [-17.234, 1.634, -13.406], [-6.631, 4.739, -12.995], [-2.498, 4.606, -12.39], [-16.748, 4.296, -12.038], [-10.57, 4.918, -12.079], [-2.178, 1.37, -11.609], [-10.546, 1.809, -11.592], [-15.509, 0.431, -11.25], [-4.788, 3.116, -10.952], [-4.784, 0.138, -10.959], [-7.565, 1.699, -10.551], [-0.797, 5.549, -10.142], [-13.024, 4.724, -10.054], [-13.14, 1.705, -10.018], [-8.264, 4.68, -9.916], [-0.043, 2.531, -9.743], [-10.621, 3.468, -9.387], [-2.911, 4.116, -9.127], [-0.102, 6.067, -7.725], [-4.198, 5.913, -7.749], [-6.329, 1.556, -7.655], [-2.276, 1.7, -7.652], [-15.242, 1.611, -7.631], [-13.091, 6.073, -7.589], [-8.436, 6.14, -7.564], [-10.758, 1.497, -7.575], [-13.008, 4.599, -5.42], [-8.672, 4.599, -5.42], [-4.336, 4.599, -5.42], [0.0, 4.599, -5.42], [-10.84, 3.066, -5.42], [-6.504, 3.066, -5.42], [-2.168, 3.066, -5.42], [-15.176, 3.066, -5.42], [-10.84, 1.533, -3.252], [-6.504, 1.533, -3.252], [-2.168, 1.533, -3.252], [-15.176, 1.533, -3.252], [-8.672, 0.0, -3.252], [-4.336, 0.0, -3.252], [0.0, 0.0, -3.252], [-13.008, 0.0, -3.252], [-8.672, 4.599, -1.084], [-4.336, 4.599, -1.084], [0.0, 4.599, -1.084], [-13.008, 4.599, -1.084], [-6.504, 3.066, -1.084], [-2.168, 3.066, -1.084], [-15.176, 3.066, -1.084], [-10.84, 3.066, -1.084], [-6.504, 1.533, 1.084], [-2.168, 1.533, 1.084], [-15.176, 1.533, 1.084], [-10.84, 1.533, 1.084], [-4.336, 0.0, 1.084], [0.0, 0.0, 1.084], [-13.008, 0.0, 1.084], [-8.672, 0.0, 1.084], [-4.336, 4.599, 3.252], [0.0, 4.599, 3.252], [-13.008, 4.599, 3.252], [-8.672, 4.599, 3.252], [-2.168, 3.066, 3.252], [-15.176, 3.066, 3.252], [-10.84, 3.066, 3.252], [-6.504, 3.066, 3.252], [-2.168, 1.533, 5.42], [-15.176, 1.533, 5.42], [-10.84, 1.533, 5.42], [-6.504, 1.533, 5.42], [0.0, 0.0, 5.42], [-13.008, 0.0, 5.42], [-8.672, 0.0, 5.42], [-4.336, 0.0, 5.42], [-2.203, 3.163, 7.433], [-6.394, 3.144, 7.514], [-10.814, 3.125, 7.517], [-8.617, 4.587, 7.535], [-13.01, 4.605, 7.602], [-15.206, 3.052, 7.643], [-0.02, 4.632, 7.671], [-4.312, 4.744, 7.743], [-1.836, 1.567, 9.63], [-6.429, 1.615, 9.66], [-10.686, 1.551, 9.626], [-8.527, 6.103, 9.677], [-12.886, 0.108, 9.711], [-15.116, 1.474, 9.793], [-1.17, 5.039, 10.129], [-4.202, 6.054, 10.675], [-3.023, 3.424, 11.068], [-10.644, 3.232, 11.63], [-14.708, 3.284, 11.722], [-5.542, 3.357, 11.984], [-8.333, 4.619, 11.941], [0.124, 1.651, 12.028], [-12.656, 4.934, 12.018], [-16.861, 4.75, 11.973], [-7.724, 1.489, 12.505], [-0.793, -0.334, 13.955], [-1.98, 3.39, 13.573], [-5.222, 5.831, 13.685], [-10.522, 1.803, 13.897], [-14.808, 1.891, 14.194], [-10.417, 4.896, 14.439], [-14.841, 4.969, 14.376], [-5.178, 2.497, 14.92], [-8.305, 2.834, 15.329], [-0.167, 2.026, 15.704], [-7.042, 5.376, 16.198], [-3.033, 5.246, 15.909], [-12.488, 1.904, 16.212], [-12.679, 4.92, 16.753], [-17.194, 5.093, 16.524], [-9.641, 0.584, 17.117], [-2.916, 2.005, 17.064], [-7.014, 2.094, 17.536], [-5.024, 3.928, 17.732], [-9.851, 3.608, 18.279], [-15.017, 0.365, 18.244], [-4.789, 0.543, 19.065], [-1.12, 0.391, 19.078], [-11.679, 0.616, 19.521], [-16.788, 3.417, 19.161], [-13.413, 3.468, 19.604], [-8.139, 0.334, 19.839], [-2.978, 3.572, 19.78], [-6.625, 3.434, 20.151], [-5.756, 1.35, 22.596], [-4.23, 4.543, 22.676], [-9.309, 1.816, 22.531], [-7.757, 4.611, 23.002], [-12.948, 1.172, 22.608], [-10.937, 4.422, 21.734], [-16.011, 1.077, 21.481], [-14.602, 4.254, 22.907], [-2.241, 1.331, 22.175], [-0.592, 4.402, 22.15]]}}, {"contact_face": "(10-10)", "contact_strains_percent": [2.8, -5.7], "area_angstrom2": 79.8, "formula": "Ga43Sb42Tb37", "electron_barrier_eV": 0.11, "hole_barrier_eV": 0.43, "interface_energy_J_per_m2": -2.56, "k_mesh": [4, 4, 1], "largest_force_eV_per_angstrom": 0.065, "relaxation_settled": true, "thickest_mixed_layer_angstrom": 8.8, "contact_atoms": 37, "contact_atoms_over_3.6_angstrom_from_the_semiconductors": 3, "structure_from_the_learned_potential": {"lattice_angstrom": [[4.336, 6.132, 0.0], [-8.672, 6.132, 0.0], [-3.61, -0.528, 43.569]], "species": ["Ga", "Tb", "Tb", "Tb", "Sb", "Tb", "Tb", "Ga", "Tb", "Tb", "Ga", "Sb", "Ga", "Sb", "Tb", "Tb", "Sb", "Tb", "Ga", "Tb", "Tb", "Ga", "Sb", "Sb", "Ga", "Sb", "Sb", "Ga", "Sb", "Ga", "Ga", "Ga", "Ga", "Sb", "Sb", "Sb", "Ga", "Sb", "Sb", "Sb", "Ga", "Ga", "Ga", "Sb", "Sb", "Sb", "Ga", "Ga", "Ga", "Sb", "Sb", "Sb", "Ga", "Ga", "Ga", "Sb", "Sb", "Sb", "Ga", "Ga", "Ga", "Sb", "Sb", "Sb", "Ga", "Ga", "Ga", "Sb", "Sb", "Sb", "Ga", "Ga", "Ga", "Ga", "Ga", "Sb", "Sb", "Sb", "Ga", "Ga", "Sb", "Ga", "Sb", "Ga", "Sb", "Tb", "Sb", "Sb", "Ga", "Sb", "Tb", "Tb", "Ga", "Ga", "Tb", "Tb", "Ga", "Tb", "Ga", "Sb", "Tb", "Sb", "Tb", "Sb", "Tb", "Tb", "Tb", "Tb", "Tb", "Tb", "Tb", "Tb", "Ga", "Tb", "Tb", "Tb", "Tb", "Tb", "Tb", "Tb", "Tb", "Tb"], "cartesian_positions_angstrom": [[1.028, 5.498, -18.598], [0.73, 2.709, -17.642], [-2.061, 10.165, -18.101], [-4.189, 6.975, -17.951], [-1.634, 4.706, -18.361], [1.069, 8.407, -17.485], [-5.243, 11.284, -16.937], [-1.689, 7.731, -16.405], [-6.936, 6.68, -15.254], [-0.991, 5.007, -15.379], [-4.52, 4.878, -15.732], [-1.248, 1.597, -15.261], [-2.685, 10.045, -15.175], [1.969, 3.518, -14.748], [-3.757, 7.619, -14.212], [0.158, 8.202, -14.082], [-3.171, 4.718, -13.285], [3.54, 5.431, -13.031], [-6.559, 7.484, -12.296], [-0.323, 2.939, -12.51], [-6.124, 4.56, -12.381], [-0.173, 5.822, -12.346], [-1.895, 7.749, -11.629], [1.905, 7.302, -11.422], [-4.271, 6.617, -11.423], [-4.316, 10.772, -10.056], [0.016, 4.546, -9.855], [-6.459, 9.02, -10.17], [-4.298, 4.684, -9.562], [-2.194, 3.056, -9.61], [-2.188, 9.31, -9.514], [-4.293, 12.2, -7.702], [0.029, 6.111, -7.605], [-6.546, 7.752, -7.719], [2.204, 7.609, -7.527], [-2.151, 7.637, -7.52], [-4.406, 6.248, -7.466], [-4.336, 4.599, -5.42], [-4.336, 10.731, -5.42], [0.0, 4.599, -5.42], [-2.168, 9.198, -5.42], [-6.504, 9.198, -5.42], [-2.168, 3.066, -5.42], [-2.168, 7.665, -3.252], [-6.504, 7.665, -3.252], [-2.168, 1.533, -3.252], [-4.336, 6.132, -3.252], [-4.336, 12.264, -3.252], [0.0, 6.132, -3.252], [-4.336, 4.599, -1.084], [-4.336, 10.731, -1.084], [0.0, 4.599, -1.084], [-2.168, 9.198, -1.084], [-6.504, 9.198, -1.084], [-2.168, 3.066, -1.084], [-2.168, 7.665, 1.084], [-6.504, 7.665, 1.084], [-2.168, 1.533, 1.084], [-4.336, 6.132, 1.084], [4.336, 6.132, 1.084], [0.0, 6.132, 1.084], [-4.336, 4.599, 3.252], [-4.336, 10.731, 3.252], [0.0, 4.599, 3.252], [-2.168, 9.198, 3.252], [-6.504, 9.198, 3.252], [-2.168, 3.066, 3.252], [-2.168, 7.665, 5.42], [-6.504, 7.665, 5.42], [-2.168, 1.533, 5.42], [-4.336, 6.132, 5.42], [4.336, 6.132, 5.42], [0.0, 6.132, 5.42], [2.156, 3.093, 7.546], [-2.168, 9.278, 7.517], [-4.285, 4.574, 7.576], [-4.35, 10.757, 7.647], [-0.025, 4.55, 7.552], [-2.146, 2.954, 7.686], [-4.393, 6.211, 9.609], [-2.05, 7.708, 9.624], [4.267, 6.114, 9.891], [-6.58, 7.786, 9.757], [0.055, 6.042, 9.712], [-2.214, 1.564, 9.989], [-4.245, 8.449, 11.709], [-4.314, 5.258, 12.124], [-4.164, 11.322, 12.54], [-1.262, 8.55, 12.099], [-0.513, 4.739, 11.966], [0.941, 2.11, 12.671], [1.6, 8.847, 12.858], [0.868, 5.152, 14.199], [-5.324, 7.067, 14.066], [-1.748, 10.237, 14.418], [-2.132, 6.447, 14.134], [3.2, 6.758, 14.319], [-5.334, 9.797, 15.164], [-7.531, 6.49, 15.756], [-3.216, 4.036, 15.729], [-0.216, 2.97, 15.905], [-2.455, 8.34, 16.82], [-4.874, 6.374, 16.945], [1.724, 4.68, 17.794], [-3.857, 11.048, 18.312], [1.082, 7.159, 16.282], [-1.514, 5.533, 17.821], [-6.885, 8.067, 18.841], [-3.084, 7.981, 20.001], [0.577, 5.848, 20.382], [-5.422, 5.479, 20.441], [-1.364, 2.26, 19.785], [-2.432, 4.953, 20.538], [-0.066, 9.272, 18.672], [-1.546, 6.585, 22.874], [-5.873, 9.552, 21.609], [-3.692, 3.131, 22.494], [-8.171, 6.595, 21.803], [-4.871, 6.783, 23.563], [-0.348, 3.357, 23.312], [-2.907, 9.872, 23.018], [2.008, 6.108, 23.528]]}, "structure_relaxed_in_r2scan": {"lattice_angstrom": [[4.336, 6.132, 0.0], [-8.672, 6.132, 0.0], [-3.55, -0.409, 43.461]], "species": ["Ga", "Tb", "Tb", "Tb", "Sb", "Tb", "Tb", "Ga", "Tb", "Tb", "Ga", "Sb", "Ga", "Sb", "Tb", "Tb", "Sb", "Tb", "Ga", "Tb", "Tb", "Ga", "Sb", "Sb", "Ga", "Sb", "Sb", "Ga", "Sb", "Ga", "Ga", "Ga", "Ga", "Sb", "Sb", "Sb", "Ga", "Sb", "Sb", "Sb", "Ga", "Ga", "Ga", "Sb", "Sb", "Sb", "Ga", "Ga", "Ga", "Sb", "Sb", "Sb", "Ga", "Ga", "Ga", "Sb", "Sb", "Sb", "Ga", "Ga", "Ga", "Sb", "Sb", "Sb", "Ga", "Ga", "Ga", "Sb", "Sb", "Sb", "Ga", "Ga", "Ga", "Ga", "Ga", "Sb", "Sb", "Sb", "Ga", "Ga", "Sb", "Ga", "Sb", "Ga", "Sb", "Tb", "Sb", "Sb", "Ga", "Sb", "Tb", "Tb", "Ga", "Ga", "Tb", "Tb", "Ga", "Tb", "Ga", "Sb", "Tb", "Sb", "Tb", "Sb", "Tb", "Tb", "Tb", "Tb", "Tb", "Tb", "Tb", "Tb", "Ga", "Tb", "Tb", "Tb", "Tb", "Tb", "Tb", "Tb", "Tb", "Tb"], "cartesian_positions_angstrom": [[1.008, 5.527, -18.529], [0.777, 2.719, -17.663], [-2.107, 10.098, -18.118], [-4.246, 6.993, -17.955], [-1.678, 4.758, -18.247], [1.08, 8.376, -17.495], [-5.226, 11.214, -16.872], [-1.666, 7.599, -16.485], [-6.948, 6.705, -15.331], [-0.76, 4.97, -15.326], [-4.597, 4.848, -15.736], [-1.24, 1.619, -15.247], [-2.72, 10.056, -15.147], [2.072, 3.478, -14.609], [-3.809, 7.609, -14.317], [0.097, 8.176, -14.098], [-3.151, 4.711, -13.367], [3.622, 5.527, -13.023], [-6.59, 7.415, -12.243], [-0.301, 2.97, -12.482], [-6.096, 4.532, -12.426], [-0.209, 5.849, -12.254], [-1.972, 7.75, -11.627], [1.886, 7.367, -11.443], [-4.283, 6.559, -11.472], [-4.326, 10.786, -10.046], [0.047, 4.536, -9.807], [-6.432, 8.994, -10.182], [-4.298, 4.689, -9.563], [-2.2, 3.068, -9.596], [-2.19, 9.332, -9.512], [-4.294, 12.19, -7.706], [0.019, 6.119, -7.599], [-6.558, 7.759, -7.713], [2.204, 7.611, -7.519], [-2.158, 7.648, -7.522], [-4.414, 6.252, -7.473], [-4.336, 4.599, -5.42], [-4.336, 10.731, -5.42], [0.0, 4.599, -5.42], [-2.168, 9.198, -5.42], [-6.504, 9.198, -5.42], [-2.168, 3.066, -5.42], [-2.168, 7.665, -3.252], [-6.504, 7.665, -3.252], [-2.168, 1.533, -3.252], [-4.336, 6.132, -3.252], [-4.336, 12.264, -3.252], [0.0, 6.132, -3.252], [-4.336, 4.599, -1.084], [-4.336, 10.731, -1.084], [0.0, 4.599, -1.084], [-2.168, 9.198, -1.084], [-6.504, 9.198, -1.084], [-2.168, 3.066, -1.084], [-2.168, 7.665, 1.084], [-6.504, 7.665, 1.084], [-2.168, 1.533, 1.084], [-4.336, 6.132, 1.084], [4.336, 6.132, 1.084], [0.0, 6.132, 1.084], [-4.336, 4.599, 3.252], [-4.336, 10.731, 3.252], [0.0, 4.599, 3.252], [-2.168, 9.198, 3.252], [-6.504, 9.198, 3.252], [-2.168, 3.066, 3.252], [-2.168, 7.665, 5.42], [-6.504, 7.665, 5.42], [-2.168, 1.533, 5.42], [-4.336, 6.132, 5.42], [4.336, 6.132, 5.42], [0.0, 6.132, 5.42], [2.141, 3.078, 7.556], [-2.178, 9.263, 7.528], [-4.292, 4.558, 7.557], [-4.36, 10.748, 7.639], [-0.038, 4.547, 7.557], [-2.156, 2.94, 7.683], [-4.387, 6.174, 9.609], [-2.044, 7.674, 9.618], [4.266, 6.093, 9.892], [-6.58, 7.735, 9.743], [0.051, 6.014, 9.749], [-2.22, 1.541, 9.967], [-4.25, 8.412, 11.714], [-4.306, 5.261, 12.139], [-4.27, 11.278, 12.532], [-1.258, 8.597, 12.045], [-0.422, 4.669, 11.998], [0.954, 2.048, 12.718], [1.597, 8.792, 12.857], [0.884, 5.242, 14.237], [-5.319, 7.031, 14.048], [-1.81, 10.241, 14.386], [-2.068, 6.433, 14.097], [3.188, 6.725, 14.388], [-5.388, 9.751, 15.216], [-7.491, 6.571, 15.712], [-3.247, 4.044, 15.684], [-0.26, 3.003, 15.848], [-2.33, 8.289, 16.788], [-4.85, 6.383, 16.969], [1.729, 4.7, 17.806], [-3.808, 10.981, 18.201], [1.021, 7.218, 16.326], [-1.514, 5.436, 17.79], [-6.9, 8.049, 18.79], [-3.135, 7.95, 19.923], [0.524, 5.925, 20.314], [-5.51, 5.458, 20.448], [-1.36, 2.249, 19.809], [-2.424, 4.979, 20.522], [0.004, 9.325, 18.793], [-1.539, 6.742, 22.742], [-5.822, 9.688, 21.422], [-3.667, 3.268, 22.512], [-8.132, 6.72, 21.822], [-4.801, 6.868, 23.454], [-0.29, 3.541, 23.201], [-2.917, 9.937, 23.001], [2.014, 6.187, 23.441]]}}, {"contact_face": "(10-11)", "contact_strains_percent": [-5.0, -5.0], "area_angstrom2": 106.4, "formula": "Ga56Sb56Tb42", "electron_barrier_eV": 0.45, "hole_barrier_eV": 0.09, "interface_energy_J_per_m2": -2.52, "rough_electron_barriers_at_the_semiconductors_upper_and_lower_faces_from_the_field_in_its_middle_eV": [0.33, 0.57], "k_mesh": [4, 4, 1], "largest_force_eV_per_angstrom": 0.095, "relaxation_settled": true, "thickest_mixed_layer_angstrom": 6.9, "contact_atoms": 42, "contact_atoms_over_3.6_angstrom_from_the_semiconductors": 0, "structure_from_the_learned_potential": {"lattice_angstrom": [[8.672, 6.132, 0.0], [-8.672, 6.132, 0.0], [-5.355, -3.259, 40.721]], "species": ["Ga", "Tb", "Tb", "Tb", "Tb", "Sb", "Tb", "Tb", "Tb", "Tb", "Tb", "Ga", "Tb", "Sb", "Ga", "Sb", "Sb", "Sb", "Tb", "Tb", "Tb", "Ga", "Sb", "Ga", "Ga", "Tb", "Tb", "Tb", "Tb", "Ga", "Sb", "Sb", "Ga", "Ga", "Sb", "Sb", "Ga", "Ga", "Sb", "Sb", "Ga", "Ga", "Sb", "Sb", "Ga", "Ga", "Sb", "Ga", "Sb", "Sb", "Sb", "Sb", "Sb", "Ga", "Ga", "Ga", "Ga", "Sb", "Sb", "Sb", "Sb", "Ga", "Ga", "Ga", "Ga", "Sb", "Sb", "Sb", "Sb", "Ga", "Ga", "Ga", "Ga", "Sb", "Sb", "Sb", "Sb", "Ga", "Ga", "Ga", "Ga", "Sb", "Sb", "Sb", "Sb", "Ga", "Ga", "Ga", "Ga", "Sb", "Sb", "Sb", "Sb", "Ga", "Ga", "Ga", "Ga", "Sb", "Sb", "Sb", "Sb", "Ga", "Ga", "Ga", "Ga", "Ga", "Ga", "Ga", "Ga", "Sb", "Sb", "Sb", "Sb", "Sb", "Sb", "Ga", "Sb", "Tb", "Tb", "Sb", "Tb", "Tb", "Ga", "Tb", "Sb", "Tb", "Sb", "Tb", "Ga", "Tb", "Ga", "Ga", "Ga", "Ga", "Tb", "Tb", "Tb", "Tb", "Tb", "Tb", "Tb", "Ga", "Sb", "Sb", "Tb", "Tb", "Tb", "Tb", "Tb", "Tb", "Tb", "Tb", "Tb", "Tb"], "cartesian_positions_angstrom": [[4.257, 5.003, -18.806], [-1.178, 7.038, -17.977], [2.327, 7.328, -18.283], [5.956, 7.082, -17.51], [1.812, 4.061, -17.647], [0.331, 1.349, -18.139], [-5.2, 7.168, -17.693], [-4.557, 3.953, -17.572], [0.402, 10.512, -17.271], [-2.955, 9.499, -16.928], [-1.343, 4.059, -16.658], [-0.816, 8.302, -15.279], [3.95, 5.705, -15.248], [0.889, 6.069, -15.6], [-3.318, 2.6, -15.09], [6.979, 5.459, -15.085], [-6.239, 5.384, -15.173], [3.297, 2.787, -15.003], [-3.415, 6.342, -14.561], [2.35, 8.533, -14.645], [0.334, 1.633, -14.74], [0.039, 10.021, -13.582], [-1.148, 4.408, -13.528], [-2.938, 9.24, -13.411], [4.594, 7.222, -12.914], [-0.862, 7.415, -12.104], [1.954, 4.665, -12.278], [6.799, 5.477, -11.867], [-6.47, 5.096, -11.909], [-2.069, 2.406, -11.996], [0.688, 1.619, -11.753], [2.244, 7.868, -11.697], [-3.892, 7.026, -11.561], [2.95, 2.156, -10.207], [-0.143, 5.098, -10.008], [4.264, 4.658, -10.02], [-2.579, 8.779, -9.93], [-2.058, 3.299, -9.722], [-4.278, 4.762, -9.674], [-0.101, 10.449, -9.7], [2.26, 9.255, -9.443], [4.369, 6.057, -7.689], [2.141, 1.544, -7.681], [-2.15, 1.564, -7.665], [-0.038, 6.144, -7.626], [-0.022, 12.208, -7.65], [-2.214, 7.681, -7.526], [-4.381, 6.193, -7.477], [2.197, 7.58, -7.473], [-4.336, 4.599, -5.42], [0.0, 10.731, -5.42], [0.0, 4.599, -5.42], [4.336, 4.599, -5.42], [-2.168, 9.198, -5.42], [2.168, 3.066, -5.42], [2.168, 9.198, -5.42], [-2.168, 3.066, -5.42], [-2.168, 7.665, -3.252], [2.168, 1.533, -3.252], [2.168, 7.665, -3.252], [-2.168, 1.533, -3.252], [0.0, 0.0, -3.252], [4.336, 6.132, -3.252], [-4.336, 6.132, -3.252], [0.0, 6.132, -3.252], [0.0, 10.731, -1.084], [4.336, 4.599, -1.084], [-4.336, 4.599, -1.084], [0.0, 4.599, -1.084], [2.168, 3.066, -1.084], [-2.168, 3.066, -1.084], [-2.168, 9.198, -1.084], [2.168, 9.198, -1.084], [2.168, 1.533, 1.084], [-2.168, 1.533, 1.084], [-2.168, 7.665, 1.084], [2.168, 7.665, 1.084], [4.336, 6.132, 1.084], [0.0, 6.132, 1.084], [-8.672, 6.132, 1.084], [-4.336, 6.132, 1.084], [4.336, 4.599, 3.252], [0.0, 4.599, 3.252], [0.0, 10.731, 3.252], [-4.336, 4.599, 3.252], [-2.168, 3.066, 3.252], [2.168, 9.198, 3.252], [2.168, 3.066, 3.252], [-2.168, 9.198, 3.252], [-2.168, 1.533, 5.42], [2.168, 7.665, 5.42], [2.168, 1.533, 5.42], [-2.168, 7.665, 5.42], [0.0, 6.132, 5.42], [-4.336, 6.132, 5.42], [4.336, 6.132, 5.42], [0.0, 0.0, 5.42], [-4.325, 4.519, 7.483], [4.313, 4.569, 7.517], [-0.006, 10.682, 7.515], [-0.001, 4.597, 7.659], [2.15, 9.175, 7.627], [2.154, 3.026, 7.658], [-2.175, 9.179, 7.617], [-2.15, 2.998, 7.674], [4.272, 6.198, 9.543], [-4.352, 6.101, 9.539], [-0.003, 6.146, 9.835], [0.006, 12.101, 9.687], [-6.525, 7.612, 9.859], [2.145, 7.846, 9.946], [-2.226, 7.697, 9.841], [-2.059, 1.509, 9.888], [3.374, 4.606, 11.504], [-4.06, 4.504, 11.582], [0.2, 11.222, 11.923], [-0.174, 5.03, 12.351], [4.725, 7.488, 12.307], [0.679, 2.132, 12.595], [-2.658, 10.478, 12.533], [-0.31, 8.116, 12.372], [-4.276, 7.794, 12.498], [2.217, 9.642, 12.464], [2.314, 5.439, 14.187], [-1.676, 2.151, 14.578], [-0.755, 11.466, 14.56], [-6.374, 6.242, 14.546], [-3.997, 4.331, 14.463], [2.639, 8.312, 14.725], [-0.948, 5.059, 15.706], [-2.218, 7.768, 14.805], [2.636, 2.772, 14.99], [-3.603, 10.096, 15.155], [0.064, 8.635, 15.408], [-4.244, 7.147, 16.83], [4.874, 7.161, 16.486], [0.703, 1.488, 16.872], [1.915, 10.367, 17.015], [1.506, 6.972, 17.424], [3.374, 4.136, 17.565], [-1.666, 10.392, 17.548], [-1.36, 7.509, 17.43], [-3.662, 4.202, 17.558], [0.477, 4.169, 18.29], [1.793, 2.379, 20.426], [-1.767, 2.39, 19.203], [-3.388, 8.561, 20.211], [0.058, 8.646, 20.195], [3.573, 8.574, 19.893], [1.739, 5.838, 20.716], [-1.697, 5.736, 19.638], [5.191, 5.698, 20.022], [0.072, 11.816, 20.246], [-5.14, 5.675, 20.07]]}, "structure_relaxed_in_r2scan": {"lattice_angstrom": [[8.672, 6.132, 0.0], [-8.672, 6.132, 0.0], [-5.343, -3.305, 40.708]], "species": ["Ga", "Tb", "Tb", "Tb", "Tb", "Sb", "Tb", "Tb", "Tb", "Tb", "Tb", "Ga", "Tb", "Sb", "Ga", "Sb", "Sb", "Sb", "Tb", "Tb", "Tb", "Ga", "Sb", "Ga", "Ga", "Tb", "Tb", "Tb", "Tb", "Ga", "Sb", "Sb", "Ga", "Ga", "Sb", "Sb", "Ga", "Ga", "Sb", "Sb", "Ga", "Ga", "Sb", "Sb", "Ga", "Ga", "Sb", "Ga", "Sb", "Sb", "Sb", "Sb", "Sb", "Ga", "Ga", "Ga", "Ga", "Sb", "Sb", "Sb", "Sb", "Ga", "Ga", "Ga", "Ga", "Sb", "Sb", "Sb", "Sb", "Ga", "Ga", "Ga", "Ga", "Sb", "Sb", "Sb", "Sb", "Ga", "Ga", "Ga", "Ga", "Sb", "Sb", "Sb", "Sb", "Ga", "Ga", "Ga", "Ga", "Sb", "Sb", "Sb", "Sb", "Ga", "Ga", "Ga", "Ga", "Sb", "Sb", "Sb", "Sb", "Ga", "Ga", "Ga", "Ga", "Ga", "Ga", "Ga", "Ga", "Sb", "Sb", "Sb", "Sb", "Sb", "Sb", "Ga", "Sb", "Tb", "Tb", "Sb", "Tb", "Tb", "Ga", "Tb", "Sb", "Tb", "Sb", "Tb", "Ga", "Tb", "Ga", "Ga", "Ga", "Ga", "Tb", "Tb", "Tb", "Tb", "Tb", "Tb", "Tb", "Ga", "Sb", "Sb", "Tb", "Tb", "Tb", "Tb", "Tb", "Tb", "Tb", "Tb", "Tb", "Tb"], "cartesian_positions_angstrom": [[4.328, 5.048, -18.81], [-1.1, 7.043, -18.0], [2.331, 7.324, -18.261], [5.963, 7.145, -17.511], [1.832, 4.071, -17.735], [0.326, 1.376, -18.104], [-5.196, 7.146, -17.709], [-4.631, 3.983, -17.526], [0.417, 10.526, -17.355], [-2.924, 9.438, -16.958], [-1.371, 4.074, -16.662], [-0.806, 8.246, -15.269], [3.98, 5.683, -15.269], [0.938, 6.022, -15.622], [-3.294, 2.625, -15.06], [6.988, 5.397, -15.118], [-6.3, 5.364, -15.159], [3.286, 2.76, -15.05], [-3.459, 6.275, -14.538], [2.354, 8.503, -14.617], [0.286, 1.625, -14.741], [0.074, 10.015, -13.586], [-1.128, 4.423, -13.537], [-2.9, 9.216, -13.476], [4.611, 7.244, -12.938], [-0.866, 7.416, -12.089], [1.952, 4.669, -12.31], [6.793, 5.439, -11.9], [-6.463, 5.09, -11.909], [-2.037, 2.378, -12.014], [0.71, 1.61, -11.779], [2.258, 7.841, -11.673], [-3.904, 6.999, -11.528], [2.953, 2.147, -10.166], [-0.154, 5.131, -10.011], [4.254, 4.665, -10.019], [-2.58, 8.791, -9.941], [-2.047, 3.285, -9.747], [-4.272, 4.756, -9.675], [-0.112, 10.474, -9.692], [2.234, 9.257, -9.439], [4.363, 6.051, -7.685], [2.127, 1.542, -7.664], [-2.174, 1.576, -7.662], [-0.036, 6.149, -7.613], [-0.052, 12.23, -7.623], [-2.217, 7.683, -7.536], [-4.386, 6.193, -7.471], [2.199, 7.58, -7.464], [-4.336, 4.599, -5.42], [0.0, 10.731, -5.42], [0.0, 4.599, -5.42], [4.336, 4.599, -5.42], [-2.168, 9.198, -5.42], [2.168, 3.066, -5.42], [2.168, 9.198, -5.42], [-2.168, 3.066, -5.42], [-2.168, 7.665, -3.252], [2.168, 1.533, -3.252], [2.168, 7.665, -3.252], [-2.168, 1.533, -3.252], [0.0, 0.0, -3.252], [4.336, 6.132, -3.252], [-4.336, 6.132, -3.252], [0.0, 6.132, -3.252], [0.0, 10.731, -1.084], [4.336, 4.599, -1.084], [-4.336, 4.599, -1.084], [0.0, 4.599, -1.084], [2.168, 3.066, -1.084], [-2.168, 3.066, -1.084], [-2.168, 9.198, -1.084], [2.168, 9.198, -1.084], [2.168, 1.533, 1.084], [-2.168, 1.533, 1.084], [-2.168, 7.665, 1.084], [2.168, 7.665, 1.084], [4.336, 6.132, 1.084], [0.0, 6.132, 1.084], [-8.672, 6.132, 1.084], [-4.336, 6.132, 1.084], [4.336, 4.599, 3.252], [0.0, 4.599, 3.252], [0.0, 10.731, 3.252], [-4.336, 4.599, 3.252], [-2.168, 3.066, 3.252], [2.168, 9.198, 3.252], [2.168, 3.066, 3.252], [-2.168, 9.198, 3.252], [-2.168, 1.533, 5.42], [2.168, 7.665, 5.42], [2.168, 1.533, 5.42], [-2.168, 7.665, 5.42], [0.0, 6.132, 5.42], [-4.336, 6.132, 5.42], [4.336, 6.132, 5.42], [0.0, 0.0, 5.42], [-4.326, 4.502, 7.468], [4.317, 4.56, 7.515], [-0.012, 10.686, 7.512], [0.007, 4.594, 7.655], [2.135, 9.182, 7.606], [2.155, 3.016, 7.66], [-2.172, 9.173, 7.616], [-2.138, 2.994, 7.663], [4.285, 6.21, 9.532], [-4.358, 6.09, 9.507], [-0.006, 6.15, 9.828], [0.031, 12.069, 9.712], [-6.522, 7.602, 9.854], [2.141, 7.864, 9.93], [-2.243, 7.692, 9.836], [-2.038, 1.512, 9.881], [3.378, 4.634, 11.511], [-4.094, 4.523, 11.587], [0.212, 11.218, 11.97], [-0.2, 5.05, 12.349], [4.777, 7.47, 12.31], [0.669, 2.136, 12.607], [-2.628, 10.58, 12.495], [-0.397, 8.142, 12.378], [-4.312, 7.834, 12.475], [2.209, 9.579, 12.404], [2.268, 5.496, 14.186], [-1.661, 2.136, 14.639], [-0.743, 11.419, 14.615], [-6.365, 6.278, 14.57], [-3.972, 4.341, 14.466], [2.638, 8.361, 14.75], [-0.942, 5.137, 15.651], [-2.297, 7.791, 14.844], [2.65, 2.803, 14.965], [-3.612, 10.133, 15.112], [0.076, 8.496, 15.378], [-4.314, 7.16, 16.928], [4.848, 7.194, 16.51], [0.693, 1.456, 16.892], [1.92, 10.367, 17.046], [1.491, 6.98, 17.451], [3.416, 4.182, 17.574], [-1.644, 10.4, 17.588], [-1.38, 7.506, 17.42], [-3.632, 4.251, 17.574], [0.484, 4.172, 18.279], [1.817, 2.347, 20.426], [-1.767, 2.411, 19.204], [-3.409, 8.563, 20.201], [0.114, 8.643, 20.257], [3.576, 8.558, 19.884], [1.796, 5.792, 20.68], [-1.672, 5.772, 19.686], [5.245, 5.727, 19.977], [0.114, 11.815, 20.235], [-5.086, 5.69, 20.096]]}}], "notes_on_the_results": {"notes": ["in cell 3 none of the contact's atoms is clear of the semiconductor's, so the Fermi level is the reacted layer's, which needn't be a metal", "at electron barriers under 0.20 eV the Fermi level is inside r²SCAN's own conduction band, whose electrons may hold the barrier up", "in all of its cells the two crystals have mixed, so the interface isn't abrupt: the barrier there is that of the mixed layer found, and not of the contact's own crystal and face, and the interface energy includes the heat of that reaction, as far as this thin cell and short search let it go", "the calculated gap is 0.2 to 0.4 eV narrower than the measured one"]}, "run_times": ["structure search with the learned potential PET-MAD, 3 runs (122 to 158 atoms): 701 to 1,025 s each on 16 vCPUs (AMD EPYC).", "r²SCAN relaxation in our DFT code, 2 runs (154 to 158 atoms): 180 to 244 s each on 60 vCPUs (AMD EPYC).", "r²SCAN single point in our DFT code (158 atoms): 397 s on 60 vCPUs (AMD EPYC).", "r²SCAN relaxation in our DFT code (122 atoms): 489 s on 16 vCPUs (Intel Xeon).", "r²SCAN single point in our DFT code, 2 runs (122 to 154 atoms): 171 to 212 s each on 60 vCPUs (AMD EPYC)."]}